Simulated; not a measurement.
{"formula": "Ag2ZnSnS4", "space_group": "I-4", "property": "point defect", "of": {"defect": "Zn vacancy"}, "method": {"name": "HSE06 supercell at one k-point, with the atoms held where r²SCAN left them after a search in PBEsol, and corrected for its size", "program": "VASP 6.6.1, with our DFT code for the band gap and the permittivities, and pydefect 0.10.1 for the correction"}, "notes": ["Charges from +2 to −2 were calculated, in a supercell of 48 atoms whose images lie 10.7 Å apart. There, at one mean-value k-point, away from Γ, VASP relaxed 20 defect structures with PBEsol, and then, with r²SCAN, the best at each charge that the defect held. A relaxation stops, often at its first step in the second functional, once it is predicted to gain under 4 meV more in the first or 8 meV in the second, and that gain is counted. One that runs out of steps may have up to 50 meV left. The size correction (after Kumagai and Oba) uses a static permittivity of 9.5 to 9.9 by axis.", "Only the nearest neighbours are listed, so longer bonds may be left out.", "The remaining notes are on the crystal's structure and ground state.", "r²SCAN puts Cu's and Ag's filled d levels too high, so such a compound's gap is typically 0.6 to 1.1 eV too narrow, and can close."], "caution": "Some of these results are doubtful; see the notes after them.", "values": {"host_band_gap_eV": 1.63, "stable_charges": [2, 0, -2], "further_charges_may_be_stable": true, "transition_levels": [{"charges": "+2/0", "above_valence_band_eV": 0.01, "below_conduction_band_eV": 1.63}, {"charges": "0/-2", "above_valence_band_eV": 0.79, "below_conduction_band_eV": 0.84}]}, "structure": {"cell": {"a": 5.818, "c": 10.861}, "sites": [["Ag", "2a", 0, 0, 0], ["Ag", "2c", 0, 0.5, 0.25], ["Zn", "2b", 0, 0, 0.5], ["Sn", "2d", 0, 0.5, 0.75], ["S", "8g", 0.2238, 0.2448, 0.6213]], "relaxed_in": "r²SCAN", "starting_structure": "a calculated one from the Alexandria database"}, "ground_state": {"method": "r²SCAN", "program": "our DFT code", "energy_above_hull_meV_per_atom": 0, "magnetic_order": "none"}, "notes_on_the_results": {"notes": ["VASP then ran HSE06 on five of the defect's structures and on the perfect cell, with the atoms held. Those are the states that were stable in r²SCAN or might become so, and the hybrid hasn't tested any other charge. The valence-band top is the perfect cell's highest level, moved by r²SCAN's step from its k-point to the true top, and the gap of 1.6 eV is HSE06's by our DFT code. These values leave out spin–orbit coupling, which hardly changes the ground state's gap.", "As the Fermi level rises through the gap, the defect's charge goes from +2 to 0, then −2. (+2/0) lies 0.01 eV above the valence-band top and 1.63 eV below the conduction-band bottom. It takes more than one electron at once, but there the charge +1 lies 0.03 eV higher, so near that a negative U isn't shown. (0/−2) lies 0.79 eV above the valence-band top and 0.84 eV below the conduction-band bottom. It takes more than one electron at once (negative U), and there the charge −1 lies 0.17 eV higher.", "Counting from the valence-band top, the study from r²SCAN's energies, in the same gap, has (0/−1) at 0.51 eV; (−1/−2) at 0.90 eV.", "At a charge of −2, its 4 nearest S (at first 2.34 Å away) move about 0.1 Å inwards. At a charge of 0, its 4 nearest S (at first 2.34 Å away) move by 0.1 to 0.6 Å inwards, and two S have formed a bond of 2.06 Å. At a charge of +2, one S atom nearby moves 2.0 Å, and then has 2 S at 2.04 to 2.13 Å.", "At a charge of +2 and +1 at least one starting structure didn't settle, or rearranged the whole cell, and is left out. At a charge of 0 or above, the vacancy's holes can bond the anions around it in many ways. So further starting structures brought those anions together, or moved one towards the empty site. The most promising new structures, if any, were also relaxed in r²SCAN, and count where it finds them clearly lower. A still lower one isn't ruled out. That near the valence-band top, and at so high a charge, (+2/0) may not lie in the gap at all, given the error of the correction for the cell's size.", "The study in r²SCAN has these doubts, which the hybrid hasn't tested. With the Fermi level at the valence-band top, Sn on Zn's site and a distant vacancy of Sn together cost 0.9 eV less, so there this vacancy may turn into such a pair."], "on_the_method": {"known_error": "This sort of defect wasn't checked systematically, but donors' levels deeper than 0.1 eV were 0.3 eV from measured ones on average, and anion vacancies' 0.5 eV."}}, "run_times": {"this_property": ["Our DFT code, r²SCAN single point (8 atoms, 4×4×4 k-mesh): 9 s on 4 vCPUs (AMD EPYC).", "Our DFT code, HSE06 single point with band energies (8 atoms, 75 k-points, bands at 1 k-point): 49 s on 16 vCPUs (AMD EPYC).", "Our DFT code, r²SCAN single point with band energies (8 atoms, 5×5×5 k-mesh, bands at 4 k-points): 9 s on 4 vCPUs (AMD EPYC).", "Our DFT code, r²SCAN DFPT Γ-point phonons, permittivity and Born charges with their ground state (8 atoms, 128 k-points, 432-point k-mesh for the density and further k-points of its own for the field's response): 92 s on 16 vCPUs (AMD EPYC).", "pydefect, finite-size charge corrections, 24 runs: 2 to 4 s each on 4 vCPUs, summing to 55 s.", "Its runs, timed or not, include those on the perfect crystal, and the semilocal search for the defect's structures."]}}